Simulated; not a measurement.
{"formula": "Ca2MgSn", "space_group": "P4/mmm", "property": "plasma frequency and Fermi velocity", "method": {"name": "r²SCAN", "program": "The DFT code and BoltzTraP2 26.3.1", "known_error": "In our tests on 28 metals, its plasma frequencies missed the measured ones by 13% in the median and were mostly too high, most of all in the magnets Fe and FeSn, at 1.7 and 2.6 times the measured."}, "notes": ["BoltzTraP2 interpolated the bands from 180 irreducible k-points. The sums over the Fermi surface are at 300 K, without spin–orbit coupling. The plasma frequency is Drude's, unscreened. All electrons are taken to have one mean free path λ, which isn't calculated. Correlations that make electrons heavier are left out."], "structure": {"cell": {"a": 5.131, "c": 4.309}, "sites": [["Ca", "2e", 0, 0.5, 0.5], ["Mg", "1a", 0, 0, 0], ["Sn", "1c", 0.5, 0.5, 0]], "relaxed_in": "r²SCAN", "starting_structure": "a calculated one from the Alexandria database"}, "values": {"plasma_frequency_eV": 3.82, "rms_fermi_velocity_1e5_m_per_s": 7.31, "resistivity_times_mean_free_path_1e-16_ohm_m2": 26.5, "lowest_plasma_frequency_eV": 2.83, "highest_plasma_frequency_eV": 5.27, "resistivity_times_mean_free_path_along_best_axis_1e-16_ohm_m2": 13.1, "resistivity_times_mean_free_path_along_worst_axis_1e-16_ohm_m2": 53.8}, "ground_state": {"method": "r²SCAN", "program": "dft", "energy_above_hull_meV_per_atom": 109, "magnetic_order": "none"}, "notes_on_the_results": {"notes": ["The plasma frequency is 2.83 eV in the ab plane and 5.27 along c, with a root mean square of 3.82. On their own k-mesh, these sums have 0.30 states per eV and atom at the Fermi level.", "The resistivity times λ is 53.8 × 10⁻¹⁶ Ω m² in the ab plane and 13.1 along c, with a harmonic mean of 26.5."]}, "run_times": {"this_property": ["r²SCAN single point with band energies, 3 runs (4 atoms, 384 k-points): from 10 s (bands at 180 k-points) to 13 s (bands at 320 k-points) on 4 vCPUs (AMD EPYC), summing to 34 s.", "BoltzTraP2, band interpolation and Boltzmann transport, 2 runs (4 atoms, 3 bands): 7 s (80 irreducible k-points) and 9 s (180 irreducible k-points) on 4 vCPUs (Intel Xeon).", "Together these used 3.3 vCPU-minutes."]}}